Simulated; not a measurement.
{"step": "Ta(NH2)I* → Ta(HI)(NH)*", "face": "ε-TaN(10-11)", "about": "Part of a network of reactions for the thermal atomic layer deposition of TaN on itself. The slab was cut from the crystal at rev-vdW-DF2's lattice (a = 5.210, c = 2.913 Å), and is 9.2 Å thick, with its lowest 58% of atoms held and N outermost. In rev-vdW-DF2 it had the lowest surface energy of 12 endings with the film's own formula, of 4 low-index faces that aren't polar, each in its smallest cell. In rev-vdW-DF2's tests of this slab with Cl, CO and an adatom, a finer k-mesh than the energies' moved an energy of adsorption by up to 0.02 eV (0.7%), a wider cell (where the site was the same) by 0.006 eV (0.3%), and more held layers by 0.03 eV (1.1%), where the percentages are of those energies' mean size. Vibrations are taken on a rigid slab, so by the reduced mass the stretch of a bond to one of its N, other than H's, can be a quarter or more too low. The film is taken to be this form of the crystal, though it may grow in another, or be amorphous.", "method": "Plane-wave PAW DFT in our DFT code. rev-vdW-DF2 made the structures and vibrations, from starts that learned potentials proposed, and r²SCAN+rVV10, optB88-vdW and RPBE are single points on those structures. optB88-vdW is close kin to rev-vdW-DF2, so their agreement shows little, and RPBE has no dispersion, so it binds large fragments too weakly. A star marks what is adsorbed. Each fragment is alone in its cell on a clean face, where a film that grows is crowded and rough. Energies are electronic, with no zero-point energy unless they say so. The slab is Ta48N48, with its lowest 56 atoms held, in a cell of 1.12 nm² by 27.5 Å, with a dipole correction. Its k-mesh is 2×2 shifted for structures and 3×3 shifted for energies, which are extrapolated from a Gaussian smearing of 0.2 eV. Each energy had a search for lower electronic states. rev-vdW-DF2's also tested for a magnet, and the other methods have spin only where it found one. Wavenumbers are with the slab held still, so by the reduced mass the stretch of a bond to one of its atoms is too low, by up to about half where that atom is much the lighter. Reactants and products are each at their lowest found, and apart, from runs that aren't among those timed here. Atoms count as bonded within 1.22 times the sum of their covalent radii plus 0.1 Å, and hollows of different stacking aren't told apart.", "search": "The learned potential PET-MAD began 18 scans and 40 guesses with the bonds half made, and refined the lowest, which it also tried at 24 other places. Another learned potential climbed from 32 copies of the lowest tops. DFT tried 4 of the lowest paths, and a lower one may exist. Moves between sites and conformers are taken to be faster than the step. One calculator jumped between all these structures, which is the likely cause of any warning on its trajectory's energy.", "known_errors": ["Against 15 barriers of small molecules on Ru, Rh, Ir and NiAl, derived from measurements (three are those of functionals that match molecular beams, one of them RPBE), the mean absolute error was 0.41 eV (46% of the mean size) in rev-vdW-DF2, 0.50 (55%) in r²SCAN+rVV10, 0.35 (39%) in optB88-vdW and 0.16 (18%) in RPBE. On average rev-vdW-DF2 put the 7 from the gas 0.56 eV (77%) too low, the 5 splittings on the surface 0.29 eV (31%) too low and the 3 recombinations 0.28 eV (22%) too high. In rev-vdW-DF2, 29 differences between them of over 0.2 eV (0.87 on average) were 58% off, and 86% had the right sign. So rev-vdW-DF2 missed our pass mark (0.2 eV and 25%, with differences under 50% off and 85% right in sign). RPBE met it. Trends between faces are barely tested. No measured case had a halogen, a precursor or a large ligand, or was on Mo or a silicide.", "In all 26 whole reactions that were checked against tabulated enthalpies (of metal halides, carbonyls and RuO₄), all four methods put the way from the gaseous precursor to the film too far uphill, by a mean 1.6 to 1.9 eV a molecule (47% to 57% of the mean size). Their spread doesn't show this error, and how it's shared among the steps is unknown.", "A random 162 steps were searched again on PET-MAD alone, about three times as hard and from another seed. In rev-vdW-DF2 its top was over 0.1 eV lower (about 14% of a typical barrier) in 24, and that much higher in 11. Only 10 of the lower ones were converged saddles that lead to the products, and those were at most 0.5 eV lower.", "As a test of the program alone, VASP made r²SCAN+rVV10 single points on the same structures for 1099 steps of smaller fragments without spin. Its barriers differed from our DFT code's by a mean 0.004 eV (0.6% of their mean size), and by at most 0.03."], "outcome": "The top is a saddle that was converged on DFT's forces, with a negative curvature along its mode. DFT relaxations from its two sides gave the structures before and after it. Those could stop at 0.05 eV/Å, so either may be a shelf and no true minimum.", "top_above_the_reactants_eV": {"rev-vdW-DF2": 2.43, "r²SCAN+rVV10": 2.63, "optB88-vdW": 2.44, "RPBE": 2.51, "range": "0.20 eV, 8% of their mean size (0.20 eV without RPBE)"}, "reaction_energy_eV": {"rev-vdW-DF2": 1.79, "r²SCAN+rVV10": 1.93, "optB88-vdW": 1.75, "RPBE": 1.82, "range": "0.18 eV, 10% of their mean size (0.18 eV without RPBE)", "signs": "agree"}, "rates": {"about": "By transition-state theory, at kT/h over the highest in free energy of the top and the two sides, with no tunnelling, diffusion or count of equivalent paths. Where two fragments meet, a constant is per site, and is to be multiplied by both coverages. The adsorbate's atoms vibrate harmonically on a rigid slab, with imaginary modes and those under 50 cm⁻¹ raised to that, which understates the entropy of what is loosely bound.", "°C": [200, 300, 400], "forward": {"rev-vdW-DF2_zero_point_change_to_the_top_eV": -0.21, "rev-vdW-DF2_prefactor_over_the_top_at_300_°C_per_s": "5.3e+13", "log10_rate_constant_per_s": {"rev-vdW-DF2": [-10.0, -5.8, -2.8], "r²SCAN+rVV10": [-12.1, -7.5, -4.2], "optB88-vdW": [-10.2, -5.9, -2.9], "RPBE": [-10.9, -6.5, -3.4], "range": [2.1, 1.7, 1.4], "range_without_RPBE": [2.1, 1.7, 1.4]}}, "backward": {"rev-vdW-DF2_zero_point_change_to_the_top_eV": -0.02, "rev-vdW-DF2_prefactor_over_the_top_at_300_°C_per_s": "3.4e+13", "log10_rate_constant_per_s": {"rev-vdW-DF2": [6.8, 8.1, 8.9], "r²SCAN+rVV10": [6.3, 7.6, 8.6], "optB88-vdW": [6.3, 7.6, 8.6], "RPBE": [6.3, 7.7, 8.6], "range": [0.5, 0.5, 0.3], "range_without_RPBE": [0.5, 0.5, 0.3]}}}, "in_rev-vdW-DF2": {"apart": {"Ta(NH2)I*": "Ta to 2 N and 4 Ta; N to 1 Ta", "Ta(HI)(NH)*": "Ta to 1 N and 4 Ta; N to 2 Ta"}, "along_the_path": {"before": {"eV_against_the_top_on_the_structures_mesh": -2.43, "parting_N3–H5_Å": 1.02, "forming_I2–H5_Å": 3.76, "bonded": "Ta to 2 N and 4 Ta; N to 1 Ta"}, "top": {"eV_against_the_top_on_the_structures_mesh": 0.0, "parting_N3–H5_Å": 2.4, "forming_I2–H5_Å": 1.65, "bonded": "Ta to 2 N and 4 Ta; N to 1 Ta"}, "after": {"eV_against_the_top_on_the_structures_mesh": -0.17, "parting_N3–H5_Å": 4.5, "forming_I2–H5_Å": 1.72, "bonded": "Ta to 2 N and 4 Ta; N to 1 Ta"}}, "at_the_top": {"bonds_to_the_slab_Å": {"Ta1–N(s)": [2.04, 2.07], "Ta1–Ta(s)": [2.81, 2.9, 2.97, 3.46], "N3–Ta(s)": [2.16]}, "own_bonds_Å": {"Ta1–I2": 3.04, "Ta1–N3": 1.94, "N3–H4": 1.02, "I2–H5": 1.65}, "bader_charge_e": 0.47, "bader_charges_e": {"Ta1": 1.45, "I2": 0.03, "N3": -1.41, "H4": 0.39, "H5": 0.02}, "work_function_eV": {"clean": 4.28, "with_it": 3.5}, "d_band_centre_of_the_bonded_atoms_when_clean_eV": 0.95, "largest_move_of_a_slab_atom_Å": 0.15, "wavenumbers_cm-1": "385i 11 32 64 90 128 155 168 207 355 461 621 692 2032 3452", "structure_Å": "Ta1 0.00 0.00 0.99; I2 -0.16 -1.56 3.60; N3 1.75 0.60 1.59; H4 2.56 0.88 2.13; H5 1.33 -0.90 3.42; Ta(s) -1.79 0.34 -1.27; Ta(s) 0.22 -2.31 -0.86; Ta(s) 0.18 2.92 -0.86; N(s) 0.30 0.87 -0.86; Ta(s) 2.41 0.27 -0.44; N(s) -1.35 -1.26 0.13"}}, "run_times": ["a search for a fragment's poses with the learned potential PET-MAD (101 atoms): 611 s on 16 vCPUs (AMD EPYC).", "a search for a step's saddles with the learned potential PET-MAD (101 atoms): 1,009 s on 16 vCPUs (AMD EPYC).", "rev-vdW-DF2 search for a saddle and its ends in our DFT code, with the learned potential PET-MAD choosing the steps, 2 runs (101 atoms): 1,175 to 9,808 s each on 16 vCPUs (AMD EPYC, Intel Xeon).", "rev-vdW-DF2 relaxation of a slab in our DFT code (96 atoms): 72 s on 16 vCPUs (AMD EPYC).", "rev-vdW-DF2 single point on a slab in our DFT code, with a search for lower electronic states, 3 runs (96 to 101 atoms): 88 to 674 s each on 16 vCPUs (AMD EPYC, Intel Xeon).", "r²SCAN+rVV10 single point on a slab in our DFT code, with a search for lower electronic states, 2 runs (96 to 101 atoms): 280 to 384 s each on 16 vCPUs (AMD EPYC).", "optB88-vdW single point on a slab in our DFT code, with a search for lower electronic states, 2 runs (96 to 101 atoms): 127 to 213 s each on 16 vCPUs (Intel Xeon).", "RPBE single point on a slab in our DFT code, with a search for lower electronic states, 2 runs (96 to 101 atoms): 96 to 103 s each on 16 vCPUs (AMD EPYC, Intel Xeon).", "searches for saddles and their ends with a learned potential, and not DFT (101 atoms): 32 s on one shared H100.", "rev-vdW-DF2 force constants of an adsorbate by finite differences in our DFT code (101 atoms): 1,520 s on 16 vCPUs (AMD EPYC)."]}